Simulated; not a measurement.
{"formula": "CaTe2F10", "space_group": "C2/c", "property": "spin–orbit splittings at the band edges", "method": {"name": "r²SCAN with spin–orbit coupling", "program": "dft", "known_error": "In our tests on 11 semiconductors with no atom heavier than tellurium, r²SCAN's split-off energies were typically 5% under the measured ones (in Carrier and Wei, arXiv:cond-mat/0403409), while its gaps are usually too narrow, and its spin splittings have had only one test against measurement (Sakano et al., arXiv:1205.3005)."}, "notes": ["The bands, and so the gap, were made self-consistent with spin–orbit coupling, with no atom moved.", "The crystal has an inversion, which with time reversal keeps every level twofold, so no band's spins are split.", "Coordinates of k are in the reciprocal axes of the conventional cell.", "The remaining notes are on the crystal's structure and ground state.", "The gap of a halide in r²SCAN+rVV10 is typically 25 to 35% too narrow, by our tests."], "values": {"r²SCAN_gap_without_the_coupling_eV": 5.83, "r²SCAN_gap_with_the_coupling_eV": 5.73, "valence_top_at": "near k = (0.03, 0.39, −0.01)", "conduction_bottom_at": "near k = (0.33, 0, −0.25)", "valence_spin_splitting_meV": 0, "valence_spin_splitting_coefficient_α_eV_Å": 0, "conduction_spin_splitting_meV": 0, "conduction_spin_splitting_coefficient_α_eV_Å": 0}, "structure": {"cell": {"a": 17.512, "b": 4.27, "c": 10.121, "beta": 111.01}, "sites": [["Ca", "4e", 0, 0.1287, 0.25], ["Te", "8f", 0.1538, 0.5014, 0.0489], ["F", "8f", 0.0612, 0.2271, 0.511], ["F", "8f", 0.0658, 0.3386, 0.8613], ["F", "8f", 0.0939, 0.3027, 0.1592], ["F", "8f", 0.1733, 0.167, 0.429], ["F", "8f", 0.1978, 0.218, 0.706]], "relaxed_in": "r²SCAN+rVV10", "starting_structure": "a guess, made by putting other elements into another crystal's structure, and relaxing or resizing it with learned potentials"}, "ground_state": {"method": "r²SCAN+rVV10", "program": "dft", "energy_above_hull_meV_per_atom": 9, "magnetic_order": "none"}, "notes_on_the_results": {"notes": ["Without the coupling, neither edge is a threefold level that lies clear of the other bands, so no split-off energy is given."]}, "run_times": {"this_property": ["r²SCAN single point (26 atoms, 36 k-points): 17 s on 4 vCPUs (AMD EPYC).", "r²SCAN single point (26 atoms, 108 k-points): 12 s on 16 vCPUs (AMD EPYC).", "r²SCAN single point with band energies, 3 runs (26 atoms, 36 k-points): from 8 s (bands at 33 k-points) to 12 s (bands at 65 k-points) on 16 vCPUs (AMD EPYC), summing to 29 s.", "r²SCAN+SOC single point with band energies (26 atoms, 36 k-points, with a search for the band edges over many further k-points): 28 s on 16 vCPUs (AMD EPYC).", "Together these used 20 vCPU-minutes."]}}